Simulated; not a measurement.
{"formula": "Zr2TiS4", "space_group": "C2/m", "property": "plasma frequency and Fermi velocity", "method": {"name": "r²SCAN", "program": "The DFT code and BoltzTraP2 26.3.1", "known_error": "In our tests on 28 metals, its plasma frequencies missed the measured ones by 13% in the median and were mostly too high, most of all in the magnets Fe and FeSn, at 1.7 and 2.6 times the measured."}, "notes": ["BoltzTraP2 interpolated the bands from 13302 irreducible k-points. The sums over the Fermi surface are at 300 K, without spin–orbit coupling. The plasma frequency is Drude's, unscreened. All electrons are taken to have one mean free path λ, which isn't calculated. Correlations that make electrons heavier are left out.", "These are the figures of the magnetic order that is given, and can change much with that order.", "The remaining notes are on the crystal's structure and ground state.", "Without a U, r²SCAN can turn an insulating sulfide or selenide with moments into a metal, as r²SCAN did GaV₄S₈ in our tests, though most such metals had no gap in HSE06 either.", "r²SCAN can give a metal moments that are too large, or that the real one lacks, and can choose the wrong order."], "caution": "The crystal's structure or ground state is in some doubt; see the notes after the results.", "structure": {"cell": {"a": 13.75, "b": 3.557, "c": 6.253, "beta": 117.35}, "sites": [["Zr", "4i", 0.2571, 0, 0.2446], ["Ti", "2a", 0, 0, 0], ["S", "4i", 0.1178, 0, 0.7939], ["S", "4i", 0.3767, 0, 0.7186]], "relaxed_in": "r²SCAN", "starting_structure": "a calculated one from the Alexandria database"}, "values": {"plasma_frequency_eV": 2.16, "rms_fermi_velocity_1e5_m_per_s": 3.04, "resistivity_times_mean_free_path_1e-16_ohm_m2": 34.3, "lowest_plasma_frequency_eV": 1.69, "highest_plasma_frequency_eV": 2.45, "resistivity_times_mean_free_path_along_best_axis_1e-16_ohm_m2": 26.4, "resistivity_times_mean_free_path_along_worst_axis_1e-16_ohm_m2": 52.0}, "ground_state": {"method": "r²SCAN", "program": "dft", "energy_above_hull_meV_per_atom": 54, "magnetic_order": "antiferromagnetic", "kind_of_order_is_decided_in_this_method": false}, "notes_on_the_results": {"notes": ["The plasma frequency is 2.45 eV along b, 2.27 at 12° from c and 1.69 at 12° from the normal to the bc plane, with a root mean square of 2.16. On their own k-mesh, these sums have 0.37 states per eV and atom at the Fermi level.", "The resistivity times λ is 26.4 × 10⁻¹⁶ Ω m² along b, 32.9 at 16° from c and 52.0 at 16° from the normal to the bc plane, with a harmonic mean of 34.3.", "The remaining notes are on the crystal's structure and ground state.", "The magnetic order is undecided, since the lowest states are too close to rank with confidence."]}, "run_times": {"this_property": ["r²SCAN single point with band energies, 51 runs (28 atoms, 192 k-points, spin-polarised): from 2.0 min (bands at 71 k-points) to 8.4 min (bands at 475 k-points) on 16 vCPUs, summing to 4.2 h.", "BoltzTraP2, band interpolation and Boltzmann transport, 4 runs (28 atoms): from 3 s (22 bands, 71 irreducible k-points) to 11 s (24 bands, 1,483 irreducible k-points) on 4 vCPUs (AMD EPYC), summing to 24 s.", "BoltzTraP2, band interpolation and Boltzmann transport, 2 runs (28 atoms, 24 bands): 59 s (4,538 irreducible k-points) and 10 min (13,302 irreducible k-points) on 32 vCPUs.", "Together these used 73 vCPU-hours."]}}